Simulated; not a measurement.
{"formula": "CaPdZn3", "space_group": "Cmcm", "property": "plasma frequency and Fermi velocity", "method": {"name": "r²SCAN", "program": "The DFT code and BoltzTraP2 26.3.1", "known_error": "In our tests on 28 metals, its plasma frequencies missed the measured ones by 13% in the median and were mostly too high, most of all in the magnets Fe and FeSn, at 1.7 and 2.6 times the measured."}, "notes": ["BoltzTraP2 interpolated the bands from 1269 irreducible k-points. The sums over the Fermi surface are at 300 K, without spin–orbit coupling. The plasma frequency is Drude's, unscreened. All electrons are taken to have one mean free path λ, which isn't calculated. Correlations that make electrons heavier are left out."], "structure": {"cell": {"a": 5.68, "b": 11.95, "c": 5.401}, "sites": [["Ca", "4c", 0, 0.3958, 0.25], ["Pd", "4a", 0, 0, 0], ["Zn", "4c", 0, 0.8121, 0.25], ["Zn", "8g", 0.2375, 0.1447, 0.25]], "relaxed_in": "r²SCAN", "starting_structure": "a calculated one from the Alexandria database"}, "values": {"plasma_frequency_eV": 4.66, "rms_fermi_velocity_1e5_m_per_s": 5.61, "resistivity_times_mean_free_path_1e-16_ohm_m2": 13.9, "lowest_plasma_frequency_eV": 4.03, "highest_plasma_frequency_eV": 5.22, "resistivity_times_mean_free_path_along_best_axis_1e-16_ohm_m2": 11.7, "resistivity_times_mean_free_path_along_worst_axis_1e-16_ohm_m2": 18.2}, "ground_state": {"method": "r²SCAN", "program": "dft", "energy_above_hull_meV_per_atom": 94, "magnetic_order": "none"}, "notes_on_the_results": {"notes": ["The plasma frequency is 5.22 eV along b, 4.64 along a and 4.03 along c, with a root mean square of 4.66. On their own k-mesh, these sums have 0.48 states per eV and atom at the Fermi level.", "The resistivity times λ is 11.7 × 10⁻¹⁶ Ω m² along b, 13.2 along a and 18.2 along c, with a harmonic mean of 13.9."]}, "run_times": {"this_property": ["r²SCAN single point with band energies, 7 runs (10 atoms, 256 k-points): from 8 s (bands at 195 k-points) to 32 s (bands at 320 k-points) on 16 vCPUs, summing to 2.3 min.", "BoltzTraP2, band interpolation and Boltzmann transport, 4 runs (10 atoms, 6 bands): from 5 s (80 irreducible k-points) to 11 s (1,269 irreducible k-points) on 4 vCPUs (AMD EPYC), summing to 27 s.", "Together these used 38 vCPU-minutes."]}}